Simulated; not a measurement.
{"formula": "Cd2ZnSe3", "space_group": "Imm2", "property": "point defect", "of": {"defect": "In on Cd's site"}, "method": {"name": "HSE06 supercell at one k-point, with the atoms held where r²SCAN+rVV10 left them after a search in PBEsol, and corrected for its size", "program": "VASP 6.6.1, with our DFT code for the band gap and the permittivities, and pydefect 0.10.1 for the correction", "known_error": "Twenty donors' levels were 0.13 eV from measured ones on average, but the eight deeper than 0.1 eV were 0.3 off and the worst 1.2."}, "notes": ["Charges from +1 to −1 were calculated, in a supercell of 48 atoms whose images lie 10.3 Å apart. There, at one mean-value k-point, away from Γ, VASP relaxed twelve defect structures with PBEsol, and then, with r²SCAN+rVV10, the best at each charge that the defect held. A relaxation stops, often at its first step in the second functional, once it is predicted to gain under 4 meV more in the first or 8 meV in the second, and that gain is counted. One that runs out of steps may have up to 50 meV left. The size correction (after Kumagai and Oba) uses a static permittivity of 9.7 to 9.9 by axis.", "Only the nearest neighbours are listed, so longer bonds may be left out.", "A shallow level's depth isn't the hybrid's own, since the model takes its mass and permittivity from the study in r²SCAN.", "The remaining notes are on the crystal's structure and ground state.", "The gap in r²SCAN+rVV10 is typically 20 to 30% too narrow, by our tests."], "structure": {"cell": {"a": 4.179, "b": 12.61, "c": 5.976}, "sites": [["Cd", "4d", 0, 0.3367, 0], ["Zn", "2a", 0, 0, 0.0014], ["Se", "2b", 0, 0.5, 0.7237], ["Se", "4d", 0, 0.1586, 0.7676]], "relaxed_in": "r²SCAN+rVV10", "starting_structure": "a calculated one from the Alexandria database"}, "values": {"host_band_gap_eV": 1.71, "stable_charges": [1, 0], "transition_levels": [{"charges": "+1/0", "above_valence_band_eV": 1.69, "below_conduction_band_eV": 0.02, "kind": "shallow donor"}]}, "ground_state": {"method": "r²SCAN+rVV10", "program": "our DFT code", "energy_above_hull_meV_per_atom": 8, "magnetic_order": "none"}, "notes_on_the_results": {"notes": ["VASP then ran HSE06 on two of the defect's structures and on the perfect cell, with the atoms held. Those are the states that were stable in r²SCAN or might become so, and the hybrid hasn't tested any other charge. The valence-band top is the perfect cell's highest level, moved by r²SCAN's step from its k-point to the true top, and the gap of 1.7 eV is HSE06's by our DFT code.", "As the Fermi level rises through the gap, the defect's charge goes from +1 to 0. (+1/0) is shallow: no deeper state of its electron was found, and a hydrogen-like model with a calculated band mass of 0.12 free-electron masses binds it by roughly 0.017 eV. No negative state was found to be stable in the gap.", "Counting from the valence-band top, the study from r²SCAN+rVV10's energies, in the same gap, has (+1/0) shallow, about 0.017 eV from the conduction-band bottom by a hydrogen-like model.", "At a charge of +1, it has 4 Se at 2.59 Å, where Cd had 4 Se at 2.64 Å."]}, "run_times": {"this_property": ["Our DFT code, r²SCAN single point, 2 runs (6 atoms): 7 s (64 k-points) and 7 s (243 k-points) on 4 vCPUs.", "Our DFT code, r²SCAN single point with band energies (6 atoms, 64 k-points, bands at 78 k-points): 6 s on 16 vCPUs (AMD EPYC).", "Our DFT code, r²SCAN single point with band energies, 2 runs (6 atoms, bands at 4 k-points): 8 s (64 k-points) and 11 s (135 k-points) on 4 vCPUs.", "Our DFT code, HSE06 single point (6 atoms, 135 k-points): 52 s on 16 vCPUs (AMD EPYC).", "Our DFT code, r²SCAN DFPT Γ-point phonons, permittivity and Born charges with their ground state (6 atoms, 144 k-points, 576-point k-mesh for the density and further k-points of its own for the field's response): 87 s on 16 vCPUs (AMD EPYC).", "pydefect, finite-size charge corrections, 18 runs: 2 to 4 s each on 4 vCPUs, summing to 52 s.", "Its runs, timed or not, include those on the perfect crystal, and the semilocal search for the defect's structures."]}}